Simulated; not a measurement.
{"property": "migration barrier, by several methods", "host": "CdTe", "host_structure": "zinc-blende", "defect": "interstitial Au", "charge": 1, "unpaired_electrons": 0, "definition": "The highest point of the lowest path that was found on which the guest can travel without end in at least one direction, counted from the defect's lowest form (a form is a relaxed local minimum), at a fixed charge and spin. As for diffusion in equilibrium, the path needn't pass through that form, though a guest that starts there has to get out of it first. The guest may take a host atom's site while that atom stays beside it (within 3.3 Å for the lowest form, unless the path has a lower one, and about 4.7 Å on the way, or 0.3 Å more in the larger cell). It leaves out the energy to form the defect, and any trapping at others. That path is r²SCAN's, for travel in all three dimensions. A rough first look in r²SCAN tried the charges +3, +1, 0 and −1, and set aside +3, for which it had no lowest form that held its carriers. This one was taken as the lowest of the rest over part of the gap. It needn't be the stable one at a given Fermi level.", "in_every_method": "The structures are r²SCAN's, in fixed supercells on the host's r²SCAN lattice, and the other methods' values are at those. A method shares the doubts of those that it builds on. There is no zero-point, thermal or spin–orbit term, and the two functionals have no added dispersion term. The values are for supercells with no spin polarisation, and a state with opposite moments on two parts of the defect can be lower. A charged cell has a uniform background, and no correction, which would nearly cancel in a barrier.", "check_against_measurements": "Only the two functionals were set against measurements of anything like this defect. The search can miss a lower form or path, which no later method would mend, and a measured barrier can include trapping or be along a harder direction.", "methods": [{"method": "r²SCAN", "program": "dft", "how": "Plane-wave PAW DFT, on the host's r²SCAN lattice, with the supercell fixed and all atoms free. Forms were relaxed from many starts and joined by climbing-image elastic bands, in r²SCAN at 420 eV, in 64 sites with 2×2×2 k-points. The search then went on from its low forms and hops in 128 sites with one mean-value k-point. In all it took 75 relaxations and 43 bands in r²SCAN. r²SCAN's barrier is from single points on the deciding structures, at 520 eV with 2×2×2 k-points. Those runs were made earlier, and aren't among the times below.", "known_error": "It missed 10 loosely measured barriers of interstitials, most in nitrides, by 0.43 eV on average (at worst 1.15 too low).", "barrier_eV": 0.49}, {"method": "HSE06", "program": "dft", "how": "r²SCAN's value, plus the change from r²SCAN to HSE06 in self-consistent single points, in 64 sites at 520 eV with 2×2×2 k-points.", "known_error": "With its own structures it did about as well as r²SCAN on those.", "barrier_eV": 0.5}, {"method": "RPA+ on r²SCAN's orbitals", "program": "dft", "how": "r²SCAN's value, plus the change from r²SCAN to exact exchange with random-phase correlation and a local short-range correction, evaluated once on r²SCAN's orbitals. That is for the whole cell of 64 sites at 500 eV, without the cores' correlation, at the one k-point (½, ½, 0).", "known_error": "It wasn't checked on this sort of defect, and was no nearer than r²SCAN to other guests' measured barriers. Another k-point moved its change by up to 0.24 eV in a test with a small gap, and by 0.03 or less in four others.", "barrier_eV": 0.46, "each_run_with_its_scf": ["77.2 minutes on 32 vCPUs, with 42 GiB", "75.8 minutes on 32 vCPUs, with 43 GiB"]}, {"method": "RPA+ on HSE06's orbitals", "program": "dft", "how": "HSE06's value, plus the change from HSE06 to exact exchange with random-phase correlation and a local short-range correction, evaluated once on HSE06's orbitals. That is for the whole cell of 64 sites at 500 eV, without the cores' correlation, at the one k-point (½, ½, 0).", "known_error": "It wasn't checked on this sort of defect, and was no nearer than r²SCAN to other guests' measured barriers. Other k-points moved its change by up to 0.05 eV in five hops in Si and Ge.", "barrier_eV": 0.48, "each_run_with_its_scf": ["138.2 minutes on 60 vCPUs, with 52 GiB", "149.1 minutes on 60 vCPUs, with 52 GiB"]}, {"method": "CCSD(T) embedded in RPA+", "program": "dft", "how": "The value in RPA+ on HSE06's orbitals, plus the change when coupled cluster with singles, doubles and perturbative triples replaces it for a region around the defect, in the same cell and at the same k-point. It keeps about 8 to 11 virtual natural orbitals for each occupied one, with an MP2 correction for more. The rest of the crystal stays in RPA+.", "known_error": "It wasn't checked on this sort of defect, and was no nearer than r²SCAN to other guests' measured barriers. A larger region or more virtual orbitals moved it by up to 0.03 eV in five simple closed-shell hops.", "why_null": "It wasn't run, since a region of whole shells, with all the nearest neighbours of the atoms that change, would have over about 48 occupied orbitals, the limit that was set for these machines' memory.", "barrier_eV": null}], "structures": {"about": "r²SCAN's places in the smaller cell, in Å, of the atoms near the change, at the minimum and then at the saddle, where like atoms are paired by nearness. The saddle needn't lie beside the minimum, so the arrows needn't show a single hop, and an atom's periodic image may be nearer to the guest than the place that is shown.", "unit_cell_ang": [[6.557, 0.0, 0.0], [0.0, 6.557, 0.0], [0.0, 0.0, 6.557]], "supercell_ang": [[0.0, 0.0, 13.115], [13.115, 0.0, 0.0], [0.0, 13.115, 0.0]], "atoms": ["Au 0.00 0.00 0.00 → 0.75 -0.42 1.12", "Cd -0.73 0.72 2.68 → -0.96 0.89 2.83", "Te 0.98 2.42 0.95 → 0.92 2.36 0.96", "Te -2.42 -0.99 0.95 → -2.31 -0.92 0.98", "Te 0.98 -0.98 -2.44 → 0.98 -0.96 -2.39", "Cd 2.70 0.72 -0.75 → 2.65 0.70 -0.78", "Cd -0.72 -2.70 -0.75 → -0.64 -2.58 -0.70", "Te 0.95 -0.95 4.21 → 0.90 -0.92 4.18", "Cd 2.58 -2.58 2.55 → 2.57 -2.58 2.51"]}, "run_times": ["r²SCAN single point, in the DFT code, 2 runs (65 atoms): 64 to 195 s each on 16 vCPUs (AMD EPYC, Intel Xeon).", "HSE06 single point, in the DFT code, 2 runs (65 atoms): 352 to 886 s each on 16 vCPUs (AMD EPYC, Intel Xeon).", "RPA+ single point on r²SCAN's orbitals, in the DFT code, 2 runs (65 atoms): 4,549 to 4,636 s each on 32 vCPUs (AMD EPYC).", "RPA+ single point on HSE06's orbitals, in the DFT code, 2 runs (65 atoms): 8,292 to 8,946 s each on 60 vCPUs (Intel Xeon)."]}